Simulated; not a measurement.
{"formula": "Ca3FeAlSi3O12", "space_group": "Ia-3", "property": "electric field gradients and quadrupole couplings", "method": {"name": "r²SCAN+U (U = 2.5 eV on Fe)", "program": "dft", "known_error": "In our tests on 74 crystals, none a known magnet or with a U, 83 quadrupole couplings lay typically 10% from the measured ones, but small ones can be far off, and in four salts with nearly degenerate d orbitals Fe's Mössbauer splittings were mostly 1.6 to 3 times too large."}, "notes": ["The gradients are for atoms at rest. Vzz is the tensor's principal value of largest size. A coupling is the size of eQVzz/h, for the isotope's tabulated quadrupole moment Q (Stone, IAEA, INDC(NDS)-0833, 2021). A site's number counts its element's sites in the structure's order.", "The gradients are those of the magnetic state, whose order, uneven filling of the orbitals or slight distortion can give a site a gradient or an asymmetry that the structure's symmetry forbids. Where it makes a site's atoms differ, the largest is given. An NQR line leaves out the hyperfine field of that order, which would split it.", "The remaining notes are on the crystal's structure and ground state.", "In our tests on oxides, the gap in r²SCAN with a U missed measured ones by 0.5 eV on average, and was about as often too wide as too narrow.", "r²SCAN+U can choose the wrong magnetic order, or give one to a crystal that really has none."], "caution": "Some of these results are doubtful; see the notes after them.", "values": {"sites": {"Ca": {"Vzz_1e21_V_per_m2": -3.56, "asymmetry": 0.24, "isotope": "43Ca", "quadrupole_coupling_size_MHz": 3.51, "highest_NQR_line_MHz": 0.748}, "Fe": {"Vzz_1e21_V_per_m2": 3.59, "asymmetry": 0.0}, "Al": {"Vzz_1e21_V_per_m2": 0.79, "asymmetry": 0.0, "Vzz_axis": "along ⟨111⟩", "isotope": "27Al", "quadrupole_coupling_size_MHz": 2.82, "highest_NQR_line_MHz": 0.845}, "Si": {"Vzz_1e21_V_per_m2": -1.47, "asymmetry": 0.9}, "O1": {"Vzz_1e21_V_per_m2": 6.52, "asymmetry": 0.47, "isotope": "17O", "quadrupole_coupling_size_MHz": 4.04, "highest_NQR_line_MHz": 1.16}, "O2": {"Vzz_1e21_V_per_m2": 7.02, "asymmetry": 0.36, "isotope": "17O", "quadrupole_coupling_size_MHz": 4.35, "highest_NQR_line_MHz": 1.27}}}, "structure": {"cell": {"a": 11.958}, "sites": [["Ca", "24d", 0.1226, 0, 0.25], ["Fe", "8a", 0, 0, 0], ["Al", "8b", 0.25, 0.25, 0.25], ["Si", "24d", 0.3707, 0, 0.25], ["O", "48e", 0.0423, 0.0494, 0.6555], ["O", "48e", 0.0985, 0.2054, 0.2855]], "relaxed_in": "r²SCAN+U (U = 2.5 eV on Fe)", "starting_structure": "a calculated one from the Materials Project"}, "ground_state": {"method": "r²SCAN+U", "program": "dft", "energy_above_hull_meV_per_atom": 3, "magnetic_order": "antiferromagnetic"}, "notes_on_the_results": {"notes": ["Among the atoms of Al, Vzz lies along 4 different directions.", "By Löwdin's projections, Al's p orbital along the axis of Vzz holds 0.43 electrons, and the two across it 0.43 each on average. These counts move charge from anions to cations, so they compare only between sites with like neighbours, and to about 0.03 electron. In our tests an imbalance of under 0.2 electron followed the gradient poorly.", "Where the asymmetry is near 1, Vzz's sign and axis say little."]}, "run_times": {"this_property": ["r²SCAN+U single point with electric field gradients (160 atoms, 32 k-points, spin-polarised): 2.8 min on 16 vCPUs (AMD EPYC).", "r²SCAN+U single point (160 atoms, 32 k-points, spin-polarised): 4.3 min on 16 vCPUs (AMD EPYC).", "Together these used 1.9 vCPU-hours."]}}